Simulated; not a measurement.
{"formula": "Ba3GeO5", "space_group": "P-43m", "property": "infrared spectrum", "method": {"name": "r²SCAN, from the harmonic vibrations at Γ and the Born charges", "program": "dft", "known_error": "In our tests of r²SCAN on 200 measured infrared and Raman lines of 41 crystals, half of the frequencies were within 1.6% and nine in ten within 7%, soft ones worst, but no intensity was compared with a measurement."}, "notes": ["By symmetry, the optical modes are A1 + E, seen in Raman spectra alone; 5T2, seen in both Raman and infrared spectra; and 2T1, seen in neither.", "Only a few kinds of bond are examined in naming a mode's motion, so it may also stretch others.", "The lines are at their harmonic, transverse frequencies. Stability away from Γ wasn't calculated. Intensities are areas, averaged over directions and for a mole of the formula as it's written. A relative one has the largest as 100, and is null where symmetry forbids the line. Only the main shares of the kinetic energy are given.", "The remaining notes are on the crystal's structure and ground state.", "The gap in r²SCAN is typically 20 to 30% too narrow, by our tests."], "values": {"infrared_active_lines": 5, "strongest_line_cm-1": 695, "its_intensity_km_per_mol": 1879, "total_intensity_km_per_mol": 5440, "highest_polar_longitudinal_frequency_cm-1": 742, "lines": [{"frequency_cm-1": 47, "symmetry": "T1", "relative_intensity": null, "raman_active": false, "kinetic_energy": "Ba 72%, O 28%"}, {"frequency_cm-1": 102, "symmetry": "T2", "relative_intensity": 27, "raman_active": true, "kinetic_energy": "Ba 80%"}, {"frequency_cm-1": 155, "symmetry": "T1", "relative_intensity": null, "raman_active": false, "kinetic_energy": "O 72%, Ba 28%", "motion": "turns GeO₄ groups"}, {"frequency_cm-1": 157, "symmetry": "T2", "relative_intensity": 48, "raman_active": true, "kinetic_energy": "Ba 39%, O 30%, Ge 30%", "motion": "shifts GeO₄ groups"}, {"frequency_cm-1": 189, "symmetry": "T2", "relative_intensity": 57, "raman_active": true, "kinetic_energy": "O 89%"}, {"frequency_cm-1": 353, "symmetry": "T2", "relative_intensity": 58, "raman_active": true, "kinetic_energy": "O 72%, Ge 26%", "motion": "bends GeO₄ groups"}, {"frequency_cm-1": 354, "symmetry": "E", "relative_intensity": null, "raman_active": true, "kinetic_energy": "O 100%", "motion": "bends GeO₄ groups"}, {"frequency_cm-1": 695, "symmetry": "T2", "relative_intensity": 100, "raman_active": true, "kinetic_energy": "O 82%, Ge 18%", "motion": "stretches Ge–O antisymmetrically"}, {"frequency_cm-1": 745, "symmetry": "A1", "relative_intensity": null, "raman_active": true, "kinetic_energy": "O 100%", "motion": "stretches Ge–O symmetrically"}]}, "structure": {"cell": {"a": 5.57}, "sites": [["Ba", "3c", 0, 0.5, 0.5], ["Ge", "1a", 0, 0, 0], ["O", "1b", 0.5, 0.5, 0.5], ["O", "4e", 0.1828, 0.1828, 0.1828]], "relaxed_in": "r²SCAN", "starting_structure": "a calculated one from the Open Quantum Materials Database"}, "ground_state": {"method": "r²SCAN", "program": "dft", "energy_above_hull_meV_per_atom": 73, "magnetic_order": "none"}, "notes_on_the_results": {"notes": ["The Born charges, as means over directions and each element's atoms, are 2.63 for Ba, 3.09 for Ge and −2.20 for O. A line's dipole needn't follow from the mean Born charges, since their principal values run from −2.74 to −1.76 for O. A flat surface's strongest phonon polariton, at which the permittivity is −1, lies at 730 cm⁻¹.", "The remaining notes are on the crystal's structure and ground state.", "The crystal lies 73 meV per atom above another structure of this formula, one from the Materials Project in space group P4/ncc."]}, "run_times": {"this_property": ["r²SCAN DFPT Γ-point phonons, permittivity and Born charges with their ground state (9 atoms, 5×5×5 k-mesh, further k-points of its own for the field's response): 27 s on 16 vCPUs (Intel Xeon)."]}}